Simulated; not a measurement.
{"formula": "LaN", "space_group": "Fm-3m", "property": "sound speeds, the Debye temperature, and rough estimates of the thermal conductivity", "method": {"name": "Christoffel's equation for sound, starting from the crystal as relaxed in optB86b-vdW", "program": "VASP 6.6.1", "run_in": "optB86b-vdW", "by_quantity": ["Debye temperature, longitudinal speed of sound, transverse speed of sound: optB86b-vdW, from the elastic constants"], "in_general": "The elastic constants, from strained cells in the ground state's own method, give the speeds and the Debye temperature. Cahill's model gives the conductivity of a glass, and Slack's formula a rough one for the crystal, with no scattering calculated and the anharmonicity guessed from Poisson's ratio. In our test on 51 measured crystals, with r²SCAN's elastic constants, Slack's was typically off by a factor of 2.6, either way. The ground state's own program gives the stresses. Our own scripts fit the elastic constants to them, and apply the published formulas."}, "structure": {"cell": {"a": 5.278}, "sites": [["La", "4a", 0, 0, 0], ["N", "4b", 0.5, 0.5, 0.5]], "relaxed_in": "optB86b-vdW", "starting_structure": "a measured one from the Crystallography Open Database"}, "values": {"longitudinal_sound_speed_of_a_polycrystal_in_km/s": 5.66, "shear_sound_speed_of_a_polycrystal_in_km/s": 3.19, "Debye_mean_of_the_sound_speeds_in_km/s": 3.55, "highest_sound_speed_in_any_direction_in_km/s": 5.69, "lowest_sound_speed_in_any_direction_in_km/s": 3.16, "acoustic_impedance_of_a_polycrystal_in_MRayl": 39.1, "Debye_temperature_from_the_elastic_constants_in_K": 400, "least_lattice_thermal_conductivity_at_300_K_by_Cahill's_model_in_W/(m_K)": 0.86, "lattice_thermal_conductivity_at_300_K_by_Slack's_formula_in_W/(m_K)": null}, "notes_on_the_results": {"notes": ["Sound, from the elastic constants by VASP's optB86b-vdW: in a polycrystal 5.66 km/s lengthwise and 3.19 in shear, from a bulk modulus of 128 GPa, a shear modulus of 70.1 GPa and a density of 6.91 g/cm³. Its acoustic impedance is 39.1 MRayl.", "The three waves' speeds in km/s are 5.69, 3.16 and 3.16 along a. Over all directions they range from 3.16 to 5.69.", "Debye temperature: 400 K, from a mean speed of 3.55 km/s, which is over the single crystal's directions and weights the slowest waves most.", "Cahill's model gives 0.86 W/(m K) at 300 K for the conductivity that its lattice would have as a glass, which is roughly the least that it could have.", "In optB86b-vdW it is a metal, whose electrons carry and scatter heat, so Slack's estimate is left out."]}, "run_times": {"this_calculation": ["The learned potential PET-OMat, finite-difference Hessian to precondition DFT's relaxation, 2 runs (2 atoms): 1 s each on 4 vCPUs (Intel Xeon).", "VASP, optB86b-vdW relaxation in a fixed cell for the elastic constants, 2 runs (2 atoms, 22×22×22 k-mesh, 1 step): 73 s to 3.3 min each on 16 vCPUs (AMD EPYC).", "Together these used 73 vCPU-minutes."]}}